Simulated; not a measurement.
{"formula": "OsICl6", "space_group": "C2/m", "property": "magnetic ground state among collinear orders", "method": {"name": "r²SCAN+rVV10", "program": "dft", "known_error": "On insulators without a U in our tests, it told rightly whether a magnet has a net moment or is an antiferromagnet in 124 of 135, missed measured ordered moments by 0.4 μB on average, and gave an order to 9 of 22 that really have none. Its competing phases and elements may have used any of our builds. Put on one zero, their energies agreed within 0.13 meV per atom in nine of ten, but about one magnetic run in fifty ended in another state."}, "notes": ["The moments are spins alone, and a site's is that within a sphere whose radius is about 0.4 of its atom's shortest bond. That holds only a third to three quarters of a 4d or 5d ion's spin.", "A label such as Cl2 counts that element's sites, in the structure's order.", "The values with spin–orbit coupling rest on a further run, with no atom moved and the spins started along c. All the others leave it out.", "Without a U, the gap in r²SCAN+rVV10 of a compound with moments on an open d shell can be several times too narrow.", "The magnetic orders were compared without spin–orbit coupling, which is strong on Os, and can change which is lowest."], "caution": "Some of these results are doubtful; see the notes after them.", "values": {"magnetic_order": "antiferromagnetic", "kind_of_order_is_decided_in_this_method": true, "net_moment_μB_per_formula_unit": 0.0, "site_moments_μB": {"Os": [1.45, -1.45], "Cl2": [0.17, -0.17], "Cl1": [0.14, -0.14]}, "with_spin_orbit": {"sizes_of_spin_moments_μB": {"Os": 1.38, "Cl": {"from": 0.02, "to": 0.16}}}, "without_it_on_the_same_k_points": {"sizes_of_spin_moments_μB": {"Os": 1.45, "Cl": {"from": 0.02, "to": 0.17}}}, "list_of_orders": [{"order": "the ground state's order (spins opposed in all of the Os–Os pairs at 6.61 Å, all at 6.72 Å and none at 6.87 Å)", "energy_meV_per_magnetic_atom": -15.2}, {"order": "spins opposed in half of the Os–Os pairs at 6.61 Å, half at 6.72 Å and all at 6.87 Å", "energy_meV_per_magnetic_atom": -14.1}, {"order": "spins opposed in half of the Os–Os pairs at 6.61 Å, all at 6.72 Å and half at 6.87 Å", "energy_meV_per_magnetic_atom": -10.4}, {"order": "spins opposed in half of the Os–Os pairs at 6.61 Å, half at 6.72 Å and half at 6.87 Å", "energy_meV_per_magnetic_atom": -8.0}, {"order": "parallel spins", "energy_meV_per_magnetic_atom": 0}]}, "structure": {"cell": {"a": 10.648, "b": 7.783, "c": 6.852, "beta": 128.43}, "sites": [["Os", "2a", 0, 0, 0], ["I", "2d", 0, 0.5, 0.5], ["Cl", "4g", 0, 0.2923, 0], ["Cl", "4i", 0.1496, 0, 0.8666], ["Cl", "4i", 0.2304, 0, 0.424]], "relaxed_in": "r²SCAN+rVV10", "starting_structure": "a calculated one from the Alexandria database"}, "ground_state": {"method": "r²SCAN+rVV10", "program": "dft", "energy_above_hull_meV_per_atom": 28}, "notes_on_the_results": {"notes": ["By their coarse meshes of k-points, the list's energies can be several meV off.", "The crystal's relaxation began in space group C2/c with 16 atoms in the primitive cell, and ended within 0.03 Å of the higher symmetry of space group C2/m.", "Spins are opposed in all of the Os–Os pairs at 6.59 Å and in all at 6.72 Å. The spins form alternating (100) layers, 4.2 Å apart. With its spins parallel, the net moment is 3.00 μB per formula unit, which counts the spin outside the spheres too.", "This is the lowest state found from 15 collinear starts. The list's distances and energies, per Os, are from rougher runs with fewer k-points, on the structure relaxed from parallel spins. With the two compared states relaxed and with the full k-points, this state lies 15.6 meV per Os below parallel spins. The list leaves out further states, from −6.8 up."]}}